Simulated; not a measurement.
{"subject": "Segregation of C as an interstitial to the (011) twin boundary of TiSi2 (C54)", "series": ["Guests as interstitials at the (011) twin boundary of TiSi2 (C54), in which the guest changes", "C as an interstitial at the grain boundaries of TiSi2 (C54), in which the boundary changes"], "method": "Plane-wave PAW r²SCAN, at a cutoff of 390 eV, with no spin–orbit coupling, zero-point energy or entropy. The periodic cell has 192 sites and one guest for every 1.13 nm² of the boundary, 11.2 Å from its images. Its size is fixed, and its second boundary, whose atoms are held, is 12.0 Å away. The learned potential PET-MAD proposed forms at the boundary from 65 starts. r²SCAN relaxed 6 of those forms, mostly the likeliest to be lowest. The perfect crystal, in a cell of 96 sites, was searched likewise. Throughout, the perfect crystal included, the guest is an added atom. It may prefer another sort of site, which isn't compared here. A guest beside a vacancy wasn't tried, and a large one may lie lower there. Relaxations ran to 0.015 eV/Å, looser than the program's default, on 4 k-points with a Gaussian smearing of 0.25 eV. Each energy is a single point on 22 k-points, at a smearing of 0.15 eV, with a search for lower electronic states, extrapolated to no smearing. In those the program solves a few k-points and interpolates to the rest, which isn't its default, and the search's trials take a coarser mesh. The other cells' meshes are about as dense. The other methods are such single points on r²SCAN's lowest structures, scaled to their own volume of TiSi2: PBEsol (390 eV, lengths × 0.996) and RPBE (390 eV, lengths × 1.0114). Neighbours are an element's atoms up to 1.25 times as far as its nearest. A segregation energy is a form's energy less that of the guest's lowest form in the perfect crystal, so a negative one means that the boundary binds it. Whether the guest would dissolve or precipitate isn't tested.", "known_errors": "In our tests on 6 cases in conducting compounds, twice the area moved the lowest segregation energy by 0.03 eV on average (3% of the mean size, and at most 0.05 eV), and the change in the work of separation by 0.02 eV on average (2% of the mean size, and at most 0.03 eV). Harder searches on other potentials found a form over 0.05 eV lower, in the bulk or at the boundary, in 1 of 20 random cases, and on the faces in 1 of 20. The wider cells were of NiAl, RuAl and TiN, the searches were in those, ZrN and TaN, and neither had a silicide or an antisite. An added guest in a conducting compound has many forms. ", "lab_check": "Too few measurements could be compared to pass or fail our segregation energies in conducting compounds. Against the only one, a loosely measured free energy in NiAl, r²SCAN bound the guest too strongly, by 438% of the measured size.", "clean_boundary": {"method": "r²SCAN", "crystal": "C54", "disorientation_deg": 88.03, "energy_J_m2": 0.273, "excess_volume_A": 0.12, "work_of_separation_J_m2": 3.71, "roomiest_hole_radius_A": 2.19, "roomiest_hole_radius_in_the_bulk_A": 1.74, "repeat_in_coincidence_cells": 1, "found_by": "A search of 1,394 trials on interatomic potentials, ranked by the learned PET-MAD, varied the grains' slide, the boundary's number of atoms and its repeat, at the crystal's composition. r²SCAN relaxed the lowest candidates, and this is the lowest of those that ended soundly, or the simplest that ties with it."}, "in_the_perfect_crystal": [{"form": "interstitial", "r²SCAN": {"nearest_site_of_the_clean_cell_A": 1.63, "guest_to_neighbours_A": {"Si": [1.92, 1.92, 2.01, 2.01], "Ti": [2.51, 2.51, 2.57, 2.58]}, "guest_Voronoi_volume_A3": 8.9, "largest_move_of_the_host_A": 0.31, "guest_Bader_charge_e": -2.71}}, {"form": "interstitial", "r²SCAN": {"nearest_site_of_the_clean_cell_A": 1.44, "guest_to_neighbours_A": {"Si": [1.78, 1.78], "Ti": [1.89, 2.27, 2.27]}, "guest_Voronoi_volume_A3": 9.2, "largest_move_of_the_host_A": 0.36, "guest_Bader_charge_e": -2.46, "above_the_lowest_eV": 0.48}}], "at_the_boundary": [{"form": "interstitial, 3.6 Å from the plane", "such_places_per_nm2": 14.13, "r²SCAN": {"nearest_site_of_the_clean_cell_A": 1.61, "guest_to_neighbours_A": {"Si": [1.92, 1.93, 2.01, 2.03], "Ti": [2.47, 2.48, 2.55, 2.67]}, "guest_Voronoi_volume_A3": 9.0, "largest_move_of_the_host_A": 0.37, "guest_Bader_charge_e": -2.68, "segregation_energy_eV": -0.14}}, {"form": "interstitial, 2.4 Å from the plane", "such_places_per_nm2": 14.13, "r²SCAN": {"nearest_site_of_the_clean_cell_A": 1.64, "guest_to_neighbours_A": {"Si": [1.92, 1.92, 1.98, 2.03], "Ti": [2.51, 2.53, 2.56, 2.69]}, "guest_Voronoi_volume_A3": 9.0, "largest_move_of_the_host_A": 0.35, "guest_Bader_charge_e": -2.7, "segregation_energy_eV": 0.0}}, {"form": "interstitial, 0.9 Å from the plane", "such_places_per_nm2": 14.13, "r²SCAN": {"nearest_site_of_the_clean_cell_A": 1.53, "guest_to_neighbours_A": {"Si": [1.88, 1.89, 2.02], "Ti": [2.41, 2.42, 2.59, 2.64]}, "guest_Voronoi_volume_A3": 9.9, "largest_move_of_the_host_A": 0.41, "guest_Bader_charge_e": -2.44, "segregation_energy_eV": 0.1}}, {"form": "interstitial, 1.1 Å from the plane", "such_places_per_nm2": 14.13, "r²SCAN": {"nearest_site_of_the_clean_cell_A": 1.36, "guest_to_neighbours_A": {"Si": [1.77, 1.83], "Ti": [1.92, 2.26, 2.35]}, "guest_Voronoi_volume_A3": 9.9, "largest_move_of_the_host_A": 0.44, "guest_Bader_charge_e": -2.41, "segregation_energy_eV": 0.1}}], "lowest_form": {"segregation_energy_eV": {"r²SCAN": -0.14, "PBEsol": -0.17, "RPBE": -0.13}, "agreement": "The methods agree on the sign. In r²SCAN, PBEsol and RPBE the boundary binds the guest. They span 0.04 eV, or 24% of the largest."}, "cohesion": {"method": "The cell is parted at the weakest cut that was found for the clean boundary (others may be as weak) by 13 Å of vacuum, with a dipole correction, and relaxed. The change in the work of separation is the guest's energy on the faces less that in its lowest form at the boundary (Rice and Wang's measure), so a positive one strengthens it and a negative one embrittles it. This is ideal brittle parting, with no plasticity, and it matters only as far as the guest gathers there. r²SCAN relaxed 5 of the potential's forms on the faces.", "lab_check": "Too few measurements could be compared to pass or fail our changes to cohesion in conducting compounds. r²SCAN had the right sign for 0 of 2 guests that mechanical tests find to strengthen NiAl's boundaries, or for 2 of 2 with the guest left where the cut finds it. No other compound was checked.", "doubts": ["Some of these results are doubtful; see the notes after them."], "with_the_guest_in_its_lowest_form_on_or_just_under_either_face": {"form": "added, 0.7 Å beneath the outermost plane of a face, though open to the vacuum", "r²SCAN": {"guest_to_neighbours_A": {"Si": [1.88, 1.92, 1.92], "Ti": [2.32, 2.47, 2.57]}, "largest_move_of_the_host_A": 3.76, "guest_Bader_charge_e": -2.59, "change_in_work_function_eV": 0.11, "segregation_energy_eV": -2.0}, "change_in_work_of_separation_eV_per_guest": {"r²SCAN": -1.86, "PBEsol": -1.98, "RPBE": -1.85}, "at_this_coverage": {"r²SCAN": {"J_m2": -0.26, "percent_of_the_clean_work": -7.1}}, "agreement": "The methods agree on the sign. In r²SCAN, PBEsol and RPBE it lowers the work of separation of the boundary. They span 0.13 eV, or 7% of the largest."}, "with_the_guest_left_where_that_cut_finds_it": {"form": "added, 0.6 Å beneath the outermost plane of a face that ends in Si, though open to the vacuum", "r²SCAN": {"guest_to_neighbours_A": {"Si": [1.86, 2.08], "Ti": [1.99, 2.08]}, "largest_move_of_the_host_A": 1.29, "guest_Bader_charge_e": -2.03, "change_in_work_function_eV": 0.1, "segregation_energy_eV": -1.5}, "change_in_work_of_separation_eV_per_guest": {"r²SCAN": -1.36, "PBEsol": -1.5, "RPBE": -1.47}, "at_this_coverage": {"r²SCAN": {"J_m2": -0.19, "percent_of_the_clean_work": -5.2}}, "agreement": "The methods agree on the sign. In r²SCAN, PBEsol and RPBE it lowers the work of this parting, which isn't the easiest. They span 0.14 eV, or 9% of the largest."}, "notes_on_the_results": {"doubts": ["Relaxed again without the guest, the host of the lowest form on the faces ends in another form, 0.13 eV below the clean parted cell in r²SCAN. The guest's energies there count from that host. If it takes that form only once the guest has gone, they're too high by as much."]}}, "structure": {"about": "The lowest form at the boundary, relaxed in r²SCAN, in Å, from the guest outwards. The boundary is normal to z.", "cell": [[9.558, 5.923, 0.0], [-9.558, 5.923, 0.0], [0.0, 0.0, 23.911]], "atoms": "C 0.00 0.00 0.00; Si -0.14 0.18 1.91; Si 0.14 -1.89 -0.35; Si 1.24 1.50 -0.50; Si -1.22 0.46 -1.56; Ti 2.31 -0.67 0.56; Ti -2.32 -0.67 0.56; Ti -1.14 2.22 0.53; Ti 1.18 -0.54 -2.34; Si -1.24 -1.88 2.47; Si 1.22 -2.75 1.68; Ti 0.01 2.46 -2.47; Si 2.38 1.19 2.45; Si -2.44 1.23 2.44; Si 1.20 3.17 1.57; Si -1.18 -1.47 -3.31; Si -2.38 -2.63 -1.43; Si -3.58 1.36 -0.38; Si 2.42 -2.62 -1.44; Si 3.58 0.35 -1.44; Ti -1.20 -3.69 0.59; Ti 1.26 -0.86 3.64; Ti -0.03 2.15 3.59; Ti 0.01 -3.53 -2.39; Ti 3.58 2.28 0.55; Ti -3.55 -0.56 -2.38; Si -2.38 3.31 -1.45; Si 0.00 4.32 -0.40; Si 2.39 1.49 -3.36; Si 0.03 0.47 -4.41; Si 2.46 3.38 -1.49; Si -2.44 1.53 -3.42; Si 3.59 -1.75 2.43; Si 1.20 -4.59 -0.39; Si -3.58 -2.72 1.59; Si -1.19 4.15 2.42; Si -4.75 -1.60 -0.40; Si 4.77 0.25 1.59; Si -4.77 0.24 1.59; Si 4.78 -1.60 -0.40; Si -3.58 3.22 1.58; Ti -3.54 -0.83 3.59; Si 3.59 -1.47 -3.34; Ti 3.61 -3.64 0.57; Si 1.20 -2.48 -4.38; Si -1.15 -1.77 4.77; Ti -0.03 -3.84 3.63; Si 2.38 1.21 4.75; Si -2.40 1.20 4.75; Si 0.00 0.24 5.60; Si -1.20 4.47 -3.37; Si 1.21 3.45 -4.42; Ti -4.76 2.40 -2.39; Ti -2.38 -0.46 -5.33; Ti 4.79 2.39 -2.39; Ti 2.39 -0.46 -5.35; Si 0.00 -5.70 1.60; Ti -1.16 2.51 -5.36; Si 5.96 1.35 -0.39; Si -5.95 0.35 -1.44; Si -3.58 -2.50 -4.39; Si 3.62 -1.76 4.75; Ti 4.74 2.14 3.59; Ti 1.24 5.09 3.59; Si 1.22 -2.75 5.61; Ti -4.81 2.14 3.58; Si -1.18 4.17 4.74; Ti -1.17 -3.42 -5.34; Ti 5.97 -0.56 -2.39; Si -4.74 0.48 -4.40; Si 4.80 0.47 -4.40; Si 0.01 -1.39 -6.38; Si 1.21 3.21 5.59; Si -3.60 3.46 -4.40; Si -5.95 -1.76 2.44; Si 1.22 1.57 -6.38; Ti 3.62 2.50 -5.35; Si -5.93 -1.48 -3.38; Si 0.02 -5.45 -4.41; Ti 6.01 -0.83 3.59; Ti 2.38 -0.69 6.62; Ti -2.40 -0.68 6.62; Ti -1.17 2.28 6.62; Si -3.57 -2.72 5.59; Ti 7.15 -0.67 0.56; Ti -7.17 -0.69 0.55; Ti 3.61 -3.42 -5.34; Si -1.17 0.61 -7.22; Si -4.78 0.24 5.58; Si 4.78 0.24 5.59; Si -3.57 3.20 5.59; Si -3.56 1.57 -6.38; Si -7.15 1.17 2.44; Si 7.14 1.19 2.45; Ti -1.17 -3.65 6.62; Si 0.01 -1.61 7.57; Si 1.20 1.35 7.57; Si -5.95 -1.76 4.74; Si 1.22 -4.35 -6.38; Si 0.01 4.53 -6.38; Ti 3.61 2.28 6.62; Si -2.39 -2.35 -7.22; Si 2.39 -2.35 -7.22; Si 0.00 -5.70 5.60; Si -7.16 1.48 -3.35; Si 7.17 1.48 -3.35; Si -4.77 -1.39 -6.38; Si 3.61 0.61 -7.22; Si 4.79 -1.39 -6.38; Ti 3.61 -3.64 6.62; Si -2.39 3.57 -7.22; Si 2.39 3.57 -7.22; Ti 1.25 -0.33 -8.38; Si -3.58 1.35 7.57; Si 8.36 0.34 -1.44; Si 7.15 1.19 4.75; Si -7.17 1.19 4.75; Si -1.18 0.34 8.61; Si 0.01 4.31 7.58; Ti -8.36 -0.55 -2.40; Ti -0.03 2.63 -8.38; Si 5.99 1.57 -6.38; Si 1.20 -4.58 7.57; Ti -7.16 -0.45 -5.35; Ti 7.16 -0.46 -5.36; Ti -0.03 -3.29 -8.38; Si -4.76 -1.61 7.57; Ti -3.53 -0.33 -8.38; Si 4.79 -1.61 7.57; Si -2.38 -2.62 8.61; Si 2.39 -2.62 8.61; Si 3.60 0.34 8.61; Si -5.95 0.61 -7.22; Si -2.39 3.30 8.61; Si 2.39 3.30 8.61; Si -1.17 0.61 -9.53; Ti 1.20 -0.57 9.56; Si 5.97 1.35 7.57; Ti 7.16 -0.69 6.62; Ti -7.17 -0.69 6.62; Ti 0.01 2.38 9.57; Ti 4.75 2.63 -8.38; Ti -4.80 2.63 -8.38; Si -2.39 -2.35 -9.53; Si 2.39 -2.35 -9.53; Ti 0.01 -3.54 9.57; Si 3.61 0.61 -9.53; Ti -3.57 -0.57 9.56; Ti 6.03 -0.33 -8.38; Si -2.39 3.57 -9.53; Si 2.39 3.57 -9.53; Si 0.01 -1.39 -10.37; Si -5.96 0.34 8.61; Si 1.22 1.57 -10.37; Si -1.18 -1.49 10.52; Si -2.38 1.47 10.52; Si 2.40 1.47 10.52; Ti -4.77 2.38 9.57; Ti 4.79 2.38 9.57; Si -3.56 1.57 -10.37; Si 8.39 0.61 -7.22; Si 3.60 -1.49 10.52; Si -5.95 0.61 -9.53; Ti 5.98 -0.57 9.56; Si 1.22 -4.35 -10.37; Si 0.01 4.53 -10.37; Si -1.18 4.43 10.52; Si -4.77 -1.39 -10.37; Si 4.79 -1.39 -10.37; Si 0.02 0.46 11.56; Ti -2.39 -0.47 -11.40; Ti 2.39 -0.47 -11.40; Ti -1.17 2.49 -11.40; Ti -8.31 -0.33 -8.38; Si 1.20 -2.50 11.56; Ti -1.17 -3.43 -11.40; Si 8.38 0.34 8.61; Si 5.99 1.57 -10.37; Si 1.20 3.42 11.56; Si -5.96 -1.49 10.52; Ti 3.61 2.49 -11.40; Si -3.58 -2.50 11.56; Ti 3.61 -3.43 -11.40; Si -4.76 0.46 11.56; Si 4.80 0.46 11.56; Si -3.58 3.42 11.56; Si 8.39 0.61 -9.53; Ti -8.35 -0.58 9.57; Si 0.02 -5.47 11.56; Si -7.16 1.47 10.52; Si 7.17 1.47 10.52; Ti 7.17 -0.47 -11.40; Ti -7.17 -0.47 -11.40"}, "run_times": ["relaxations with the learned potential PET-MAD, which propose the guest's sites, 4 runs (96 to 192 atoms): 152 to 437 s each on 16 vCPUs (AMD EPYC).", "r²SCAN relaxation, 28 runs (96 to 193 atoms): 55 to 1,562 s each on 8 vCPUs (AMD EPYC).", "r²SCAN single point, with a search for lower electronic states, in the DFT code, 3 runs (96 to 97 atoms): 285 to 425 s each on 8 vCPUs (AMD EPYC).", "PBEsol stresses of the perfect crystal, for its lattice, in the DFT code (6 atoms): 76 s on 16 vCPUs (AMD EPYC).", "PBEsol single point, with a search for lower electronic states, in the DFT code, 2 runs (96 to 97 atoms): 188 to 196 s each on 8 vCPUs (AMD EPYC).", "RPBE stresses of the perfect crystal, for its lattice, in the DFT code (6 atoms): 59 s on 16 vCPUs (AMD EPYC).", "RPBE single point, with a search for lower electronic states, in the DFT code, 2 runs (96 to 97 atoms): 189 to 193 s each on 8 vCPUs (AMD EPYC).", "r²SCAN single point, with a search for lower electronic states, in the DFT code, 5 runs (192 to 193 atoms): 32 to 61 s each on one H200.", "r²SCAN single point, with a search for lower electronic states, in the DFT code, 6 runs (192 to 193 atoms): 32 to 61 s each on one H100.", "PBEsol single point, with a search for lower electronic states, in the DFT code, 2 runs (192 to 193 atoms): 22 to 42 s each on one H200.", "PBEsol single point, with a search for lower electronic states, in the DFT code, 4 runs (192 to 193 atoms): 24 to 40 s each on one H100.", "RPBE single point, with a search for lower electronic states, in the DFT code, 3 runs (192 to 193 atoms): 24 to 34 s each on one H200.", "RPBE single point, with a search for lower electronic states, in the DFT code, 3 runs (192 to 193 atoms): 24 to 35 s each on one H100."]}